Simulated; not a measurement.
{"formula": "La4AgGaO", "space_group": "Cmcm", "property": "orbital make-up of the electronic states", "method": {"name": "r²SCAN, with Löwdin's projections of the states", "program": "our DFT code", "known_error": "In our tests on 61 crystals, our DFT code and VASP agreed within 0.05 eV on a centre and 1 point on a share nine times in ten, but another choice of orbitals often changes a share by 10 to 60% of itself, and typically moves a centre by 0.1 eV, or by 0.3 for an early metal's d and 0.7 for a metal's p."}, "notes": ["Our DFT code projects the states on free atoms' orbitals, made orthogonal by Löwdin's method, and our own script averages over energy, so counts and shares are approximate.", "A shell's centre is the mean energy of the middle 80% of its filled states, over all its element's atoms, and its marks are the means around their 10% and 90% points. Its count includes its share of the bonds, so a formally empty shell has one too.", "What a shell has below the lowest energy that is counted, as in the 2s bands of N, O and F, is left out, so its count can be short.", "Energies are from the Fermi level, and states are counted down to −12 eV, or −17 for Ga 4s. A shell may have gaps between its marks, so its centre is a mean and needn't be a level. Weight in a distant band can pull a mark far out, and the centre too.", "Densities of states are of both spins, and are converged to about 5%, except beside narrow peaks and in dips. Those at the Fermi level are averaged over about 0.1 eV, so beside a steep edge they take in its tail.", "The rest of the states lies in shells that aren't named, such as most elements' outer s, or in no orbital, as between the atoms. Most metals' empty p shells aren't projected on, so their neighbours' counts and shares take in part of that weight.", "The d shell of La is wide enough to take in part of the neighbours' states, so its weight in the filled states and at the Fermi level can be too high.", "The f shell of La is empty in the free atom, so its count is mixed in from other states, and its weight in the filled states and at the Fermi level depends much on the projection.", "The remaining notes are on the crystal's structure and ground state.", "r²SCAN puts Cu's and Ag's filled d levels too high, so such a compound's gap is typically 0.6 to 1.1 eV too narrow, and can close."], "values": {"filled_shells": {"La 5d": {"electrons_per_atom": 2.0, "centre_eV": -1.67, "lower_mark_eV": -5.5, "upper_mark_eV": -0.3}, "La 4f": {"electrons_per_atom": 0.1, "centre_eV": -2.0, "lower_mark_eV": -5.3, "upper_mark_eV": -0.2}, "Ag 4d": {"electrons_per_atom": 9.7, "centre_eV": -5.09, "lower_mark_eV": -5.3, "upper_mark_eV": -4.9}, "Ga 4s": {"electrons_per_atom": 1.2, "centre_eV": -5.73, "lower_mark_eV": -6.3, "upper_mark_eV": -4.7}, "Ga 4p": {"electrons_per_atom": 2.3, "centre_eV": -1.14, "lower_mark_eV": -1.9, "upper_mark_eV": -0.3}, "O 2p": {"electrons_per_atom": 4.7, "centre_eV": -5.15, "lower_mark_eV": -5.9, "upper_mark_eV": -4.3}}, "states_at_the_fermi_level_per_eV_per_atom": 0.27, "mean_states_per_eV_per_atom_in_ranges_from_the_fermi_level": {"−1.5 to 0 eV": 0.75, "−0.3 to 0 eV": 0.75, "0 to 0.3 eV": 0.32, "0 to 1.5 eV": 1.34}, "shares_at_the_fermi_level_percent": {"La 5d": 57, "Ga 4p": 22, "La 4f": 10, "Ga 4s": 1, "Ag 4d": 1, "the rest": 8}, "states_at_the_fermi_level_per_eV_per_atom_of_its_element": {"La 5d": 0.27, "La 4f": 0.045, "Ag 4d": 0.018, "Ga 4s": 0.023, "Ga 4p": 0.41, "O 2p": 0.009}}, "structure": {"cell": {"a": 7.109, "b": 15.296, "c": 7.11}, "sites": [["La", "4c", 0, 0.0664, 0.25], ["La", "4c", 0, 0.4319, 0.25], ["La", "8d", 0.25, 0.25, 0], ["Ag", "4c", 0, 0.6202, 0.25], ["Ga", "4c", 0, 0.8715, 0.25], ["O", "4c", 0, 0.2487, 0.25]], "relaxed_in": "r²SCAN", "starting_structure": "a calculated one from the Alexandria database"}, "ground_state": {"method": "r²SCAN", "program": "our DFT code", "energy_above_hull_meV_per_atom": 50, "magnetic_order": "none"}, "notes_on_the_results": {"notes": ["Within 1.5 eV of the Fermi level the density of states, per eV and atom and averaged over about 0.1 eV, is highest (4.75) at the upper end of that range. Within 1.5 eV of the Fermi level it is lowest (0.23) at +0.05 eV."]}, "run_times": {"this_property": ["Our DFT code, r²SCAN single point with density of states (14 atoms, 180 k-points, 10×10×10 k-mesh for the density of states): 88 s on 16 vCPUs (Intel Xeon)."]}}